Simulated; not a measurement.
{"formula": "Re2OCl8", "space_group": "C2/m", "property": "relaxed structure and formation energy", "method": {"name": "r²SCAN+rVV10", "program": "dft", "known_error": "On crystals of molecules or chains in our tests, it missed measured formation enthalpies by 0.07 eV per atom and volumes by 3% on average. Its competing phases and elements may have used any of our builds. Put on one zero, their energies agreed within 0.13 meV per atom in nine of ten, but about one magnetic run in fifty ended in another state."}, "notes": ["The values with spin–orbit coupling rest on a further run, with no atom moved and the spins started along c. All the others leave it out.", "The hull is built from a list of measured and predicted phases of these elements, in the same method. Most of those were relaxed by a learned potential and then loosely by DFT, which in a few left the potential's cell as it was.", "In our tests the cohesive energies of 22 transition metals missed by 0.4 eV per atom on average, and a compound carries its elements' errors in proportion.", "A label such as Cl1 counts that element's sites, in the structure's order.", "The formation energy is relative to hcp Re, O₂ molecules and Cl₂ molecules.", "Our list of phases has no other structure of this formula, so none was compared.", "Its gap is called direct or indirect in the zone of the magnetic cell, which is twice as large as the crystal's primitive cell and folds its bands.", "Without a U, the gap in r²SCAN+rVV10 of a compound with moments on an open d shell can be several times too narrow.", "The magnetic orders were compared without spin–orbit coupling, which is strong on Re, and can change which is lowest.", "r²SCAN+rVV10 can choose the wrong magnetic order, or give one to a crystal that really has none."], "structure": {"cell": {"a": 10.763, "b": 7.924, "c": 6.523, "beta": 97.02}, "sites": [["Re", "4i", 0.08, 0, 0.2617], ["O", "2a", 0, 0, 0], ["Cl", "4i", 0.1348, 0, 0.6324], ["Cl", "4i", 0.2803, 0, 0.2017], ["Cl", "8j", 0.0785, 0.2892, 0.2783]], "relaxed_in": "r²SCAN+rVV10", "before_relaxation": {"source": "a calculated one from the Alexandria database", "space_group": "C2/m", "cell": {"a": 11.562, "b": 8.449, "c": 6.836, "beta": 99.32}, "sites": [["Re", "4i", 0.0658, 0, 0.263], ["O", "2a", 0, 0, 0], ["Cl", "4i", 0.1297, 0, 0.6264], ["Cl", "4i", 0.2563, 0, 0.2176], ["Cl", "8j", 0.0595, 0.2705, 0.2831]]}}, "values": {"formation_energy_eV_per_atom": -0.966, "energy_above_hull_meV_per_atom": 25, "cohesive_energy_eV_per_atom": 3.63, "band_gap_eV": 0.42, "gap_is_direct": false, "least_direct_gap_eV": 0.46, "density_g_per_cm3": 4.04, "volume_Å3_per_atom": 25.09, "magnetic_order": "antiferromagnetic", "kind_of_order_is_decided_in_this_method": true, "net_moment_μB_per_formula_unit": 0.0, "formation_energy_with_spin_orbit_eV_per_atom": -0.957, "band_gap_with_spin_orbit_eV": 0.36, "dimensions_of_bonding": 1, "is_polar": false, "nearest_neighbours_Å": {"Re–O": 1.82, "Re–Cl": 2.24}, "neighbours": {"Re": "1 O at 1.82 Å and 5 Cl at 2.24 to 2.49 Å [ReOCl₅ octahedron, uneven bonds, angles 81 to 101°]", "O": "2 Re at 1.82 Å (180° apart)", "Cl1": "2 Re at 2.42 and 2.49 Å (99° apart)", "Cl2": "1 Re at 2.24 Å", "Cl3": "1 Re at 2.29 Å"}, "shortest_distances_of_other_pairs_Å": {"Re–Re": 3.63}, "lowest_mixture_of_other_formulas": [{"formula": "ReOCl4", "space_group": "P2_1/c", "share_of_atoms": 0.545, "formation_energy_eV_per_atom": -1.069, "structure_is_from": "the Materials Project"}, {"formula": "ReCl4", "space_group": "P2/c", "share_of_atoms": 0.455, "formation_energy_eV_per_atom": -0.897, "structure_is_from": "the Materials Project"}], "energy_above_that_mixture_meV_per_atom": 25}, "notes_on_the_results": {"notes": ["DFT reaches this structure both by itself and after a learned potential has taken the relaxation's first steps. No distortion of lower symmetry was looked for, except any that an order of spins or orbitals brings, so the crystal may be unstable against one.", "Through its 1 O and 5 Cl, Re shares an edge with 1 Re, and a corner with 1 Re (Re–O–Re 180°).", "The strongest bonds, judged by their lengths, form chains, and the shortest contact between those is Cl–Cl at 3.34 Å."]}, "run_times": {"relaxation_and_ground_state": ["The learned potential PET-MAD, first guess at the structure, which DFT may not use (11 atoms): 27 s on 4 vCPUs (AMD EPYC).", "r²SCAN+rVV10 single point, 6 runs (11 atoms): from 10 s (48 k-points, light settings) to 2.1 min (48 k-points, spin-polarised, light settings) on 4 vCPUs (Intel Xeon), summing to 3.5 min.", "r²SCAN+rVV10 single point, 20 runs (spin-polarised): from 5 s (22 atoms, 25 k-points, light settings) to 22 s (22 atoms, 32 k-points, light settings) on 16 vCPUs, summing to 3.7 min.", "r²SCAN+rVV10 relaxation, 16 runs (spin-polarised): from 7 s (11 atoms, 72 k-points, 2 steps) to 2.9 min (22 atoms, 84 k-points, 11 steps) on 16 vCPUs, summing to 18 min.", "r²SCAN+rVV10 single point with band energies, 4 runs (22 atoms, spin-polarised): from 8 s (24 k-points, bands at 13 k-points) to 89 s (192 k-points, bands at 128 k-points) on 16 vCPUs, summing to 4.0 min.", "r²SCAN+rVV10+SOC single point with band energies (22 atoms, 24 k-points, bands at 13 k-points): 55 s on 16 vCPUs (Intel Xeon).", "Together these used 7.5 vCPU-hours."]}}